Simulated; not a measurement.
{"formula": "TlCu6O8Cl", "space_group": "Fm-3m", "property": "magnetocrystalline anisotropy and orbital moments", "method": {"name": "r²SCAN with spin–orbit coupling, by second variation with a local stand-in for r²SCAN's exchange–correlation kernel in the spins' response", "program": "dft", "known_error": "On 20 ferromagnetic metals in our tests, given their measured structures and orders, it had the measured easy direction for 15 and the anisotropy constant within a factor of two for 10, but another order can reverse its sign."}, "notes": ["These values belong to the calculated collinear order, which may well not be the real one, and another order would have others.", "The finest k-mesh has 1,536 points, with 112 empty bands and a smearing of 0.1 eV.", "The remaining notes are on the crystal's structure and ground state.", "Without a U, r²SCAN can turn an insulating oxide or halide with moments into a metal.", "r²SCAN can give a metal moments that are too large, or that the real one lacks, and can choose the wrong order."], "caution": "The crystal's structure or ground state is in some doubt; see the notes after the results.", "structure": {"cell": {"a": 9.17}, "sites": [["Tl", "4a", 0, 0, 0], ["Cu", "24d", 0, 0.25, 0.25], ["Cl", "4b", 0.5, 0.5, 0.5], ["O", "32f", 0.1453, 0.1453, 0.1453]], "relaxed_in": "r²SCAN", "starting_structure": "a calculated one, made by putting other elements into a structure from the Materials Project or the Crystallography Open Database and relaxing it with the learned potential PET-OMat"}, "values": {"anisotropy_constant_MJ_per_m3": null}, "ground_state": {"method": "r²SCAN", "program": "dft", "energy_above_hull_meV_per_atom": 0, "magnetic_order": "ferrimagnetic"}, "notes_on_the_results": {"notes": ["None of the figures below is given as a value, since it is an oxide or a halide that comes out as a metal, which is often false and then spoils the anisotropy.", "Spin–orbit coupling is added to the collinear state by second variation. In r²SCAN the spin moments within atomic spheres are Cu 0.37 and −0.53; O 0.13 and 0.01 μB. The net spin moment gives μ₀M = 0.12 T.", "The easiest direction comes out as c. Spins along [1 −1 0] cost 0.0198 meV per magnetic atom more, and along [110], the hardest, 0.2034. The barrier between the first two is K = 0.099 MJ/m³, to within about 0.020 from the k-points and their smearing. The order has less symmetry than the crystal, and these directions are for one of its domains.", "Orbital moments within atomic spheres, in second variation, with the spins along c and then along [1 −1 0], and positive where parallel to the atom's spin: Cu 0.026 and 0.023 μB.", "In the calculated order, spins are opposed in 1/3 of the Cu–Cu pairs at 3.24 Å and in 1/3 at 4.59 Å. The real crystal's pattern can be another.", "The remaining notes are on the crystal's structure and ground state.", "In its magnetic order, a distortion strains the crystal by up to 0.5% and shifts atoms by up to 0.03 Å, which is averaged out in the structure that is given."]}, "run_times": {"this_property": ["r²SCAN single point with force-theorem magnetic anisotropy, 2 runs (16 atoms, 192 k-points, spin-polarised): 66 s and 3.0 min (1,536-point k-mesh for the non-self-consistent bands) on 16 vCPUs (Intel Xeon).", "pymatgen, Ewald sums of magnetic dipoles: 1 s on 4 vCPUs (AMD EPYC).", "Together these used 65 vCPU-minutes."]}}